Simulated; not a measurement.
{"formula": "Ag6Br5F", "space_group": "P3m1", "property": "electric field gradients and quadrupole couplings", "method": {"name": "r²SCAN+rVV10", "program": "dft", "known_error": "In our tests on 74 crystals, 83 quadrupole couplings of various elements lay typically 10% from the measured ones, and within 25% four times in five, though small ones can be far off."}, "notes": ["The gradients are for atoms at rest. Vzz is the tensor's principal value of largest size. A coupling is the size of eQVzz/h, for the isotope's tabulated quadrupole moment Q (Stone, IAEA, INDC(NDS)-0833, 2021). A site's number counts its element's sites in the structure's order.", "The remaining notes are on the crystal's structure and ground state.", "r²SCAN+rVV10 puts Cu's and Ag's filled d levels too high, so such a compound's gap is typically 1 to 2 eV too narrow, and can close."], "caution": "The crystal's structure or ground state is in some doubt; see the notes after the results.", "values": {"sites": {"Ag1": {"Vzz_1e21_V_per_m2": 1.59, "asymmetry": 0.0}, "Ag2": {"Vzz_1e21_V_per_m2": -1.89, "asymmetry": 0.0}, "Ag3": {"Vzz_1e21_V_per_m2": 0.7, "asymmetry": 0.0}, "Ag4": {"Vzz_1e21_V_per_m2": 0.015, "asymmetry": 0.0}, "Ag5": {"Vzz_1e21_V_per_m2": -0.52, "asymmetry": 0.0}, "Ag6": {"Vzz_1e21_V_per_m2": -1.09, "asymmetry": 0.0}, "Br1": {"Vzz_1e21_V_per_m2": 15.2, "asymmetry": 0.0, "Vzz_axis": "along c (towards a neighbouring Ag)", "isotope": "79Br", "quadrupole_coupling_size_MHz": 113, "highest_NQR_line_MHz": 56.6}, "Br2": {"Vzz_1e21_V_per_m2": 7.05, "asymmetry": 0.0, "Vzz_axis": "along c (towards a neighbouring Ag)", "isotope": "79Br", "quadrupole_coupling_size_MHz": 52.6, "highest_NQR_line_MHz": 26.3}, "Br3": {"Vzz_1e21_V_per_m2": 9.07, "asymmetry": 0.0, "Vzz_axis": "along c (towards a neighbouring Ag)", "isotope": "79Br", "quadrupole_coupling_size_MHz": 67.7, "highest_NQR_line_MHz": 33.9}, "Br4": {"Vzz_1e21_V_per_m2": 10.3, "asymmetry": 0.0, "Vzz_axis": "along c (towards a neighbouring Ag)", "isotope": "79Br", "quadrupole_coupling_size_MHz": 76.7, "highest_NQR_line_MHz": 38.4}, "Br5": {"Vzz_1e21_V_per_m2": 9.89, "asymmetry": 0.0, "Vzz_axis": "along c (towards a neighbouring Ag)", "isotope": "79Br", "quadrupole_coupling_size_MHz": 73.9, "highest_NQR_line_MHz": 36.9}, "F": {"Vzz_1e21_V_per_m2": 0.53, "asymmetry": 0.0}}}, "structure": {"cell": {"a": 4.275, "c": 19.104}, "sites": [["Ag", "1a", 0, 0, 0], ["Ag", "1a", 0, 0, 0.2912], ["Ag", "1a", 0, 0, 0.6446], ["Ag", "1b", "1/3", "2/3", 0.0876], ["Ag", "1b", "1/3", "2/3", 0.7299], ["Ag", "1c", "2/3", "1/3", 0.3866], ["Br", "1a", 0, 0, 0.147], ["Br", "1a", 0, 0, 0.4368], ["Br", "1a", 0, 0, 0.791], ["Br", "1b", "1/3", "2/3", 0.5855], ["Br", "1b", "1/3", "2/3", 0.9425], ["F", "1c", "2/3", "1/3", 0.2662]], "relaxed_in": "r²SCAN+rVV10", "starting_structure": "a calculated one, made by putting other elements into a structure from the Materials Project or the Crystallography Open Database and relaxing it with the learned potential PET-OMat"}, "ground_state": {"method": "r²SCAN+rVV10", "program": "dft", "energy_above_hull_meV_per_atom": 99, "magnetic_order": "none"}, "notes_on_the_results": {"notes": ["By Löwdin's projections, Br1's p orbital along the axis of Vzz holds 1.76 electrons, and the two across it 1.86 each on average; Br4's p orbital along the axis of Vzz holds 1.78 electrons, and the two across it 1.85 each on average; Br5's p orbital along the axis of Vzz holds 1.78 electrons, and the two across it 1.85 each on average. These counts move charge from anions to cations, so they compare only between sites with like neighbours, and to about 0.03 electron. In our tests an imbalance of under 0.2 electron followed the gradient poorly.", "The remaining notes are on the crystal's structure and ground state.", "The crystal's relaxation moved far from the starting structure."]}, "run_times": {"this_property": ["r²SCAN+rVV10 single point with electric field gradients (12 atoms, 162 k-points): 16 s on 4 vCPUs (AMD EPYC).", "r²SCAN+rVV10 single point (12 atoms, 162 k-points): 21 s on 4 vCPUs (AMD EPYC).", "Together these used 2.5 vCPU-minutes."]}}